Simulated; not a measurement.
{"reaction": "[MoO₂Cl(OH)(H₂O)₂] + H⁺ + e⁻ ⇌ [MoOCl(OH)₂(H₂O)₂]", "what": "Reduction of Mo(VI) with 1 × chloride, at a net charge of 0, to Mo(V), with a proton for each electron", "ligand": {"name": "chloride", "as_a_neutral_molecule": "HCl", "SMILES_without_its_movable_protons,_and_with_its_donors_numbered": "[Cl-:1]"}, "about": "An equilibrium in water at 25 °C and infinite dilution, of the sort that decides what wet etches, cleans and polishes dissolve and keep in solution. A complex here has one central atom, and is given in its lowest form found, with whatever number of bound waters that has. Ions and ligands are crossed to fill series, so many of these species would really precipitate, polymerise or react further, or form too slowly to be seen, and none of that is considered.", "series": ["Reduction of M(VI) with 1 × chloride, at a net charge of 0, to M(V), with a proton for each electron", "Reduction of Mo(VI) with 1 × L, at a net charge of 0, to Mo(V), with a proton for each electron", "Reduction of Mo(VI) with n × chloride, at a net charge of 0, to Mo(V), with a proton for each electron", "Reduction of Mo(VI) with 1 × chloride, at a net charge of q, to Mo(V), with a proton for each electron"], "method": {"solvent": "There are two models of the water, both inside a continuum. The fuller one gives each solute 12 explicit outer waters, beyond any that are bound to its centre. The other has no outer waters. The continuum has no hydrogen bonds, and hydrates small or highly charged ions too weakly, so without outer waters a reaction that neutralises charge is often too favourable by many powers of ten.", "structures": "The learned potential OrbMol-v2, with a cheap continuum and corrections from DFT, searched the number of bound waters, the donors, the protons' places, the shape and the conformation. The lowest forms were then relaxed in B3LYP-D4 by PySCF, in C-PCM water with SMD's radii, with def2-SVP on H to F, def2-TZVP on heavier atoms (less the main groups' f functions), and diffuse functions on N, chalcogens and halogens. They were ranked by their free energy in ωB97M-V, the main method, less 8 kJ/mol for each bound water, which is our estimate of its gain from outer waters. The lowest was given outer waters, as were any close second and any likely form with one or two more bound waters, which may last only among outer ones. The lowest of those was then taken, by that method and the potential's vibrations, or by DFT's own where those were in doubt. It's used in every method. The model with no outer waters uses the form from which that cluster was begun, which needn't be its own lowest. Except under its clusters, a species is described below as it is with no outer waters.", "outer_waters": "The learned potential searched about 250 arrangements of the outer waters on that form, and B3LYP-D4 relaxed the whole of the likeliest cluster in which the solute keeps its protons and ligands. Its vibrations are from one-sided differences of DFT's forces, less the potential's estimate of their anharmonic error. A solute X has the chemical potential of X(H₂O)₁₂, less that of (H₂O)₁₂ at a twelfth of the liquid's concentration. One minimum so stands for the liquid's many arrangements. Bound waters may come off as it relaxes, which leaves more than 12 outer ones, and those further ones are subtracted at water's own chemical potential. The solute's conformation isn't searched again among the waters, so it may keep an inner hydrogen bond that they would really open. A free ligand, or an ion with only water's ligands, usually has the mean of two or three independent searches. Any CCSD(T) value with outer waters is ωB97M-V's, plus what CCSD(T) changes in the reaction without them, in which each proton is for this counted as H₃O⁺ less H₂O. There is none if a species has another form among the waters.", "free_energies": "All methods share the terms for nuclear motion: a rigid rotor with B3LYP-D4's unscaled harmonic vibrations, from differences of its forces, with Grimme's free-rotor entropy for modes under about 100 cm⁻¹. Small imaginary wavenumbers, which waters' nearly free turns often give, count as real. The terms include the spin's multiplicity and the symmetry number, which for a complex and its clusters is that of its donors on the nearest ideal polyhedron, halved if it's chiral and its ligand isn't. A linear complex has the whole molecule's, if that is larger. Other forms, conformers and orbital degeneracy aren't counted. Solutes are at 1 mol/L, and water is the pure liquid.", "stand_ins": "So it searched again, with a closed-shell element standing in for the centre, for the outer waters of [MoO₂Cl(OH)(H₂O)₂], and for the outer waters of [MoOCl(OH)₂(H₂O)₂]. DFT relaxed both results with the real element, and the second was taken if it was clearly lower or a new form.", "energies": "Final energies are single points by PySCF, in the def2-TZVPD basis with density fitting, in SMD's continuum of water at 25 °C, with SMD18's radii for Br and I and at least 2 Å for each metal. Elements past Kr have def2's scalar-relativistic core potentials, and there is no other relativity, no spin–orbit coupling and no counterpoise correction. The second continuum is C-PCM, with 1.2 times the van der Waals radii (1.32 Å for H, and at least 2.4 Å for metals) and no surface tensions. The values in a vacuum are on the same structures. There most ions with two or more negative charges don't bind their last electrons, which only the basis holds in. Open shells are unrestricted. Several fillings of the centre's open shell were tried where its levels lie close.", "water": "With outer waters, a water molecule's chemical potential is the step from (H₂O)₁₂ to (H₂O)₁₃, by the means of about 16 searches of each. Without them, it's that of one molecule in the continuum, at 55.34 mol/L.", "electrons": "The electron is at the standard hydrogen electrode, with H₂ gas at 1 bar calculated in the same method.", "properties": "Charges, spins and Wiberg's bond orders are of ωB97M-V's orbitals in SMD, in intrinsic atomic orbitals that are built on the free atoms' Hartree–Fock orbitals. The frontier levels are that calculation's too, where the lowest empty one is often a diffuse state, and the dipole is about the centre of mass.", "tests": "Of 464 species that were searched again with twice the starts, 13 came out over 14 kJ/mol lower with outer waters, which is 2.5 powers of ten in a constant, and 13 as much higher. The largest fall was 25 kJ/mol. Of 925 searches of outer waters on ions that had several, 1 ended over 25 kJ/mol above their middle one, or the lower of two. Such a stray is left out, but wouldn't be noticed in a complex with a ligand, which nearly always has only one. In 189 reactions with no outer waters, ωB97M-V/def2-QZVPPD was 2.9 kJ/mol from the main method on average (4.2% of their free energies' mean size). In 189 reactions with no outer waters, ωB97M-V by Psi4 was 0.9 kJ/mol from the main method on average (1.3% of their free energies' mean size).", "runs": "The runs below include those on rival forms, whose warnings needn't apply to the forms that are used."}, "results": [{"model": "with 12 outer waters", "equation": "[MoO₂Cl(OH)(H₂O)₂] + H⁺ + e⁻ ⇌ [MoOCl(OH)₂(H₂O)₂]", "known_error": "Against 76 potentials that were measured, or follow from measured constants, ωB97M-V's values with 12 outer waters were 0.20 V off on average (34% of their mean size), with a mean error of +0.12. The other methods' average misses were: PBE0-D3(BJ) 0.19, r²SCAN-D4 0.31, CCSD(T) 0.08 (on 12). Between like-charged cases that differ only in the ion or the ligand, the 104 changes were off by 35% of their measured mean size, and 96% of the 83 of 0.2 V or more had the right sign. Within one oxidation state, the 46 changes were off by 14% of their measured mean size, and 100% of the 35 of 0.2 V or more had the right sign. The check of ωB97M-V, whose marks were 0.3 V, 50% and 85%, was passed. For the 4 with this case's charges, the mean error was +0.08. For the 6 with this ligand, the mean error was +0.02, with a standard deviation of 0.19. Too few have this ion to give an error for those.", "scatter": "Independent searches of one solute's outer waters scatter by about 6 kJ/mol, which here is a standard deviation of about 0.08 in the value.", "standard potential against the hydrogen electrode, in V": {"ωB97M-V": 0.36, "PBE0-D3(BJ)": 0.21, "r²SCAN-D4": -0.13}, "agreement": "The 3 methods differ in sign, and span 0.49, or 136% of ωB97M-V's value. They share the structures and the model of the water, whose errors aren't in that spread."}, {"model": "with no outer waters", "equation": "[MoO₂Cl(OH)(H₂O)₂] + H⁺ + e⁻ ⇌ [MoOCl(OH)₂(H₂O)₂]", "known_error": "Against 76 potentials that were measured, or follow from measured constants, ωB97M-V's values with no outer waters were 0.47 V off on average (83% of their mean size), with a mean error of +0.43. The other methods' average misses were: PBE0-D3(BJ) 0.36, r²SCAN-D4 0.27, LC-ωPBE-D3(BJ) 0.44, CCSD(T) 0.29 (on 12). Between like-charged cases that differ only in the ion or the ligand, the 104 changes were off by 29% of their measured mean size, and 99% of the 83 of 0.2 V or more had the right sign. Within one oxidation state, the 46 changes were off by 18% of their measured mean size, and 100% of the 35 of 0.2 V or more had the right sign. The check of ωB97M-V, whose marks were 0.3 V, 50% and 85%, was missed. For the 4 with this case's charges, the mean error was +0.25. For the 6 with this ligand, the mean error was +0.51, with a standard deviation of 0.38. Too few have this ion to give an error for those.", "standard potential against the hydrogen electrode, in V": {"ωB97M-V": 0.42, "PBE0-D3(BJ)": 0.3, "r²SCAN-D4": -0.04, "LC-ωPBE-D3(BJ)": 0.51}, "agreement": "The 4 methods differ in sign, and span 0.55, or 131% of ωB97M-V's value. They share the structures and the model of the water, whose errors aren't in that spread.", "in_another_continuum": {"ωB97M-V in C-PCM": 0.42}}], "change_per_unit_of_pH_V": -0.059, "free_energy's_parts_kJ_per_mol, with H₂ as the reductant": {"ωB97M-V energy in a vacuum": -61.2, "ωB97M-V SMD solvation": 2.9, "B3LYP-D4 nuclear motion, with spin and symmetry": 17.6, "total with no outer waters": -40.7, "ωB97M-V change to the model with outer waters": 5.6, "total with 12 outer waters": -35.1}, "species": [{"species": "[MoO₂Cl(OH)(H₂O)₂]", "spin": "singlet", "coordination_number": 6, "shape": "distorted octahedral", "opposite_each_other": ["Cl and OH", "H₂O and O", "H₂O and O"], "bonds_to_the_centre": [{"donor": "Cl", "B3LYP-D4_lengths_Å": [2.412], "ωB97M-V_bond_orders": [0.58]}, {"donor": "O", "B3LYP-D4_lengths_Å": [1.696, 1.699], "ωB97M-V_bond_orders": [1.79, 1.76]}, {"donor": "OH", "B3LYP-D4_lengths_Å": [1.91], "ωB97M-V_bond_orders": [0.78]}, {"donor": "H₂O", "B3LYP-D4_lengths_Å": [2.341, 2.375], "ωB97M-V_bond_orders": [0.19, 0.17]}], "ωB97M-V_charges_e": {"Mo": 1.78, "Cl": -0.52, "H₂O, on average": 0.13, "O, on average": -0.57, "OH": -0.38}, "most_positive_proton": {"on": "O", "ωB97M-V_charge_e": 0.436, "B3LYP-D4_bond_length_Å": 0.971}, "ωB97M-V_levels_eV": {"highest filled": -10.716, "lowest empty": -0.351}, "ωB97M-V_dipole_D": 12.65, "ωB97M-V_SMD_solvation_energy_kJ_per_mol": -135.0, "B3LYP-D4_zero_point_energy_kJ_per_mol": 184.4, "symmetry_number": 1, "searched": {"relaxations by the learned potential": 264, "constitutions ranked by DFT": 11, "forms that DFT began to relax": 6}, "other_forms": [{"form": "[MoO₂Cl(OH)(H₂O)]", "spin": "singlet", "shape": "trigonal bipyramidal", "donors": {"Cl": 1, "O": 2, "OH": 1, "H₂O": 1}, "free_energy_above_it_with_no_outer_waters_kJ_per_mol": {"ωB97M-V": 10.3, "PBE0-D3(BJ)": 4.7, "r²SCAN-D4": 10.4, "LC-ωPBE-D3(BJ)": 9.1}}, {"form": "[MoO₂Cl(OH)]", "spin": "singlet", "shape": "tetrahedral", "donors": {"Cl": 1, "OH": 1, "O": 2}, "free_energy_above_it_with_no_outer_waters_kJ_per_mol": {"ωB97M-V": 6.2, "PBE0-D3(BJ)": -3.1, "r²SCAN-D4": 8.4, "LC-ωPBE-D3(BJ)": 2.4}}], "B3LYP-D4_harmonic_wavenumbers_cm⁻¹": "93 144 153 158 172 182 195 203 242 265 270 290 314 326 372 413 495 601 618 623 745 928 992 1573 1589 3739 3746 3750 3820 3822", "B3LYP-D4_atoms_Å": "Mo 0.000 0.000 0.000; Cl -1.659 -0.572 -1.654; O -1.467 -1.236 1.400; O 0.846 1.131 -0.938; O 0.480 0.647 1.732; O 0.881 -1.446 -0.137; O -1.720 1.527 0.438; H -1.710 -2.125 1.094; H -2.305 -0.801 1.632; H 0.222 0.084 2.483; H -1.843 1.746 1.377; H -2.606 1.368 0.075", "its_clusters_with_outer_waters": [{"hydrogen_bonds_given_to_the_outer_waters": 5, "hydrogen_bonds_taken_from_them": 3, "ωB97M-V_charge_on_them_e": 0.28, "B3LYP-D4_bonds_to_the_centre_Å": {"Cl": [2.46], "O": [1.711, 1.715], "OH": [1.887], "H₂O": [2.215, 2.253]}, "ωB97M-V_chemical_potential_less_that_with_no_outer_waters_kJ_per_mol": -10.6}], "the_first_cluster's_B3LYP-D4_atoms_Å": "Mo 0.000 0.000 0.000; Cl -2.286 0.711 -0.565; O -1.110 -1.413 1.360; O 0.726 1.322 -0.807; O 1.464 -0.465 1.095; O -0.017 -1.262 -1.160; O -0.531 1.267 1.737; H -1.457 -2.296 1.077; H -1.566 -1.148 2.195; H 1.430 -1.203 1.796; H 0.084 1.351 2.516; H -1.449 1.475 2.046; O -2.275 4.277 3.721; H -2.320 4.401 4.681; H -1.305 4.296 3.500; O -1.228 -3.608 -1.991; H -1.964 -3.390 -2.584; H -0.785 -2.749 -1.809; O 0.290 -4.579 2.220; H -0.511 -4.406 1.674; H -0.018 -5.133 2.953; O 0.172 -0.770 4.880; H -0.765 -0.738 4.566; H 0.134 -0.999 5.820; O 3.287 1.213 2.207; H 4.046 0.679 2.486; H 2.707 0.591 1.702; O -2.285 -0.655 3.702; H -2.633 0.249 3.509; H -3.035 -1.172 4.033; O -2.935 1.838 2.822; H -3.666 1.937 2.194; H -2.768 2.743 3.205; O -1.869 -3.887 0.621; H -1.736 -3.892 -0.363; H -2.780 -4.177 0.779; O 1.112 1.597 3.837; H 1.987 1.430 3.413; H 0.874 0.780 4.335; O 0.744 3.981 0.309; H 0.034 4.440 -0.165; H 0.725 3.068 -0.043; O 0.363 4.206 3.078; H 0.628 3.334 3.438; H 0.473 4.113 2.103; O 1.546 -2.247 2.978; H 1.047 -1.823 3.714; H 1.055 -3.073 2.751"}, {"species": "[MoOCl(OH)₂(H₂O)₂]", "spin": "doublet", "spins_tried": ["doublet"], "ωB97M-V_⟨S²⟩": 0.756, "coordination_number": 6, "shape": "distorted octahedral", "opposite_each_other": ["Cl and OH", "H₂O and O", "H₂O and OH"], "bonds_to_the_centre": [{"donor": "Cl", "B3LYP-D4_lengths_Å": [2.431], "ωB97M-V_bond_orders": [0.56]}, {"donor": "O", "B3LYP-D4_lengths_Å": [1.683], "ωB97M-V_bond_orders": [1.89]}, {"donor": "OH", "B3LYP-D4_lengths_Å": [1.929, 1.937], "ωB97M-V_bond_orders": [0.78, 0.73]}, {"donor": "H₂O", "B3LYP-D4_lengths_Å": [2.206, 2.406], "ωB97M-V_bond_orders": [0.28, 0.17]}], "ωB97M-V_charges_e": {"Mo": 1.71, "Cl": -0.57, "H₂O, on average": 0.15, "OH, on average": -0.44, "O": -0.55}, "ωB97M-V_spin_on_the_centre": 0.98, "most_positive_proton": {"on": "O", "ωB97M-V_charge_e": 0.445, "B3LYP-D4_bond_length_Å": 0.974}, "ωB97M-V_levels_eV": {"highest filled": -9.104, "lowest empty": -0.309}, "ωB97M-V_dipole_D": 10.57, "ωB97M-V_SMD_solvation_energy_kJ_per_mol": -132.1, "B3LYP-D4_zero_point_energy_kJ_per_mol": 207.9, "symmetry_number": 0.5, "searched": {"relaxations by the learned potential": 132, "constitutions ranked by DFT": 7, "forms that DFT began to relax": 7}, "other_forms": [{"form": "[MoOCl(OH)₂(H₂O)]", "spin": "doublet", "shape": "square pyramidal", "donors": {"Cl": 1, "O": 1, "OH": 2, "H₂O": 1}, "free_energy_above_it_with_no_outer_waters_kJ_per_mol": {"ωB97M-V": 4.4, "PBE0-D3(BJ)": -1.5, "r²SCAN-D4": 4.1, "LC-ωPBE-D3(BJ)": 1.5}}], "B3LYP-D4_harmonic_wavenumbers_cm⁻¹": "21 96 111 128 145 160 176 189 221 234 243 269 283 302 333 346 387 453 557 572 619 659 750 779 979 1567 1577 3721 3748 3750 3757 3794 3829", "B3LYP-D4_atoms_Å": "Mo 0.000 0.000 0.000; Cl -1.028 1.982 -0.962; O 1.960 0.988 -0.219; O 0.005 1.549 1.841; O -1.691 -0.596 0.713; O 0.188 -0.891 -1.416; O 0.891 -1.024 1.382; H 2.612 0.800 0.479; H 1.990 1.949 -0.367; H 0.018 2.500 1.647; H 0.726 1.398 2.473; H -2.480 -0.139 0.377; H 0.317 -1.550 1.964", "its_clusters_with_outer_waters": [{"hydrogen_bonds_given_to_the_outer_waters": 5, "hydrogen_bonds_taken_from_them": 5, "ωB97M-V_charge_on_them_e": 0.17, "B3LYP-D4_bonds_to_the_centre_Å": {"Cl": [2.467], "O": [1.687], "OH": [1.938, 1.958], "H₂O": [2.147, 2.332]}, "ωB97M-V_chemical_potential_less_that_with_no_outer_waters_kJ_per_mol": -5.0}], "the_first_cluster's_B3LYP-D4_atoms_Å": "Mo 0.000 0.000 0.000; Cl -0.728 2.349 0.200; O 1.957 0.620 0.629; O -0.196 0.264 2.309; O -1.852 -0.562 0.085; O 0.348 0.064 -1.650; O 0.599 -1.797 0.496; H 2.508 0.002 1.178; H 2.590 1.147 0.050; H -0.076 1.177 2.610; H 0.421 -0.298 2.863; H -2.051 -1.484 -0.223; H 0.096 -2.314 1.174; O 3.683 2.056 -0.701; H 3.114 2.837 -0.902; H 3.949 1.650 -1.567; O 3.109 -2.579 -0.087; H 3.174 -3.546 -0.079; H 2.172 -2.369 0.175; O 4.462 0.707 -2.921; H 4.253 1.107 -3.779; H 3.851 -0.072 -2.842; O 2.735 -1.364 -2.576; H 1.897 -0.907 -2.380; H 2.945 -1.840 -1.740; O 1.789 3.999 -1.098; H 1.024 3.546 -0.690; H 1.897 4.812 -0.581; O -0.575 -3.097 2.570; H -0.792 -4.038 2.498; H -1.440 -2.617 2.633; O 5.393 1.087 1.289; H 5.583 1.750 1.970; H 4.828 1.550 0.630; O -2.828 -1.549 2.499; H -2.516 -1.047 1.709; H -2.808 -0.908 3.225; O 1.401 -1.369 3.673; H 0.922 -2.160 3.355; H 2.227 -1.313 3.146; O -2.549 -3.071 -0.811; H -2.758 -3.638 -0.053; H -1.667 -3.384 -1.131; O 3.664 -0.930 2.032; H 4.377 -0.269 1.857; H 3.726 -1.606 1.321; O 0.022 -3.525 -1.618; H 0.443 -4.373 -1.413; H 0.319 -2.914 -0.905"}], "run_times": ["a search by a learned potential (OrbMol-v2, with a cheap continuum), with single points by B3LYP-D4 in C-PCM water in PySCF, 2 runs (3 to 12 atoms): 18 to 99 s each on 8 vCPUs (AMD EPYC).", "relaxation of the likeliest forms by B3LYP-D4 in C-PCM water, in PySCF, 2 runs (12 to 13 atoms): 240 to 345 s each on 8 vCPUs (AMD EPYC, Intel Xeon).", "a search by a learned potential (OrbMol-v2, with a cheap continuum), with single points and forces by B3LYP-D4 in C-PCM water in PySCF, 2 runs (13 to 15 atoms): 152 to 182 s each on 8 vCPUs (AMD EPYC).", "relaxation of the likeliest forms by B3LYP-D4 in C-PCM water, in PySCF (3 atoms): 17 s on 4 vCPUs (AMD EPYC).", "vibrations by B3LYP-D4 in C-PCM water, in PySCF, 4 runs (2 to 9 atoms): 5 to 241 s each on 4 vCPUs (AMD EPYC).", "def2-TZVPD single points in PySCF, in four functionals in SMD water, and in ωB97M-V also in C-PCM and a vacuum, 10 runs (2 to 13 atoms): 5 to 352 s each on 4 vCPUs (AMD EPYC, Intel Xeon).", "vibrations by B3LYP-D4 in C-PCM water, in PySCF, 3 runs (10 to 13 atoms): 95 to 195 s each on 16 vCPUs (AMD EPYC).", "a search for forms with more bound waters by a learned potential (OrbMol-v2, with a cheap continuum), with single points by B3LYP-D4 in C-PCM water in PySCF (15 atoms): 57 s on 8 vCPUs (Intel Xeon).", "a search of outer waters by a learned potential (OrbMol-v2, with a cheap continuum), 2 runs (48 to 49 atoms): 914 to 944 s each on 32 vCPUs (AMD EPYC).", "relaxation with outer waters by B3LYP-D4 in C-PCM water, in PySCF, 4 runs (48 to 49 atoms): 579 to 1,213 s each on 16 vCPUs (AMD EPYC, Intel Xeon).", "a search of outer waters by a learned potential (OrbMol-v2, with a cheap continuum), with a closed-shell stand-in for the centre, 2 runs (48 to 49 atoms): 1,190 to 1,268 s each on 32 vCPUs (AMD EPYC).", "vibrations with outer waters by B3LYP-D4 in C-PCM water, in PySCF, 5 runs (48 to 49 atoms): 1,418 to 1,834 s each on 32 vCPUs (AMD EPYC, Intel Xeon).", "def2-TZVPD single points in PySCF, in three functionals in SMD water, 2 runs (48 to 49 atoms): 919 to 1,617 s each on 16 vCPUs (Intel Xeon).", "relaxation by B3LYP-D4 in C-PCM water, in PySCF (2 atoms): 17 s on 4 vCPUs (AMD EPYC)."]}